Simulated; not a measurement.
{"formula": "BaBeF4", "space_group": "Pnma", "property": "shifts of the vibrations at Γ with pressure", "method": {"name": "harmonic modes at Γ, from force constants by perturbation theory in r²SCAN, in cells with 2% less and more volume, with the shape and atoms relaxed", "program": "The DFT code, with our own scripts for the modes and their slopes", "known_error": "In our tests on 14 insulators without moments, half of 62 measured slopes, all under 10 cm⁻¹ per GPa, were met within 0.4, and nine in ten within 1.1."}, "notes": ["A Grüneisen parameter is −d ln ν/d ln V, and a slope is that times the frequency over the bulk modulus, both at zero pressure and 0 K.", "Under 50 cm⁻¹ neither a Grüneisen parameter nor a slope counts as a value, since a small error in the forces can change them much.", "In our tests, two codes' Grüneisen parameters differed by up to 0.15 for lines above 170 cm⁻¹, and mostly by up to 0.4 for those from 90 to 150, and none under 90 was compared. For a line near 90 cm⁻¹ that pressure softens fast, they were −5.9 and −4.4.", "Polar modes are taken at their transverse frequencies.", "The remaining notes are on the crystal's structure and ground state.", "The gap of a halide in r²SCAN is typically 25 to 35% too narrow, by our tests."], "caution": "Some of these results are doubtful; see the notes after them.", "values": {"highest_mode_slope_cm-1_per_GPa": 6.1, "highest_mode_gruneisen_parameter": 0.39, "least_gruneisen_parameter_of_modes_from_50_cm-1": 0.28, "modes": [{"frequency_cm-1": 21, "symmetry": "B2u", "allowed_in": "infrared", "gruneisen_parameter": null, "slope_cm-1_per_GPa": null, "kinetic_energy_and_motion": "F 80%, Ba 18%"}, {"frequency_cm-1": 35, "symmetry": "Ag", "allowed_in": "Raman", "gruneisen_parameter": null, "slope_cm-1_per_GPa": null, "kinetic_energy_and_motion": "F 80%, Ba 18%"}, {"frequency_cm-1": 41, "symmetry": "B3g", "allowed_in": "Raman", "gruneisen_parameter": null, "slope_cm-1_per_GPa": null, "kinetic_energy_and_motion": "Ba 73%, F 27%"}, {"frequency_cm-1": 42, "symmetry": "Au", "allowed_in": "neither Raman nor infrared", "gruneisen_parameter": null, "slope_cm-1_per_GPa": null, "kinetic_energy_and_motion": "F 67%, Ba 30%"}, {"frequency_cm-1": 65, "symmetry": "B1g", "allowed_in": "Raman", "gruneisen_parameter": 3.8, "slope_cm-1_per_GPa": 4.2, "kinetic_energy_and_motion": "Ba 86%"}, {"frequency_cm-1": 67, "symmetry": "Au", "allowed_in": "neither Raman nor infrared", "gruneisen_parameter": 6.0, "slope_cm-1_per_GPa": 6.7, "kinetic_energy_and_motion": "Ba 61%, F 38%"}, {"frequency_cm-1": 78, "symmetry": "Ag", "allowed_in": "Raman", "gruneisen_parameter": 1.4, "slope_cm-1_per_GPa": 1.9, "kinetic_energy_and_motion": "Ba 86%"}, {"frequency_cm-1": 89, "symmetry": "B3u", "allowed_in": "infrared", "gruneisen_parameter": 1.4, "slope_cm-1_per_GPa": 2.1, "kinetic_energy_and_motion": "F 74%, Ba 26%; turns BeF₄ groups"}, {"frequency_cm-1": 98, "symmetry": "Ag", "allowed_in": "Raman", "gruneisen_parameter": 2.4, "slope_cm-1_per_GPa": 3.9, "kinetic_energy_and_motion": "Ba 83%, F 17%"}, {"frequency_cm-1": 100, "symmetry": "B2g", "allowed_in": "Raman", "gruneisen_parameter": 0.7, "slope_cm-1_per_GPa": 1.2, "kinetic_energy_and_motion": "Ba 70%, F 25%"}, {"frequency_cm-1": 101, "symmetry": "B1g", "allowed_in": "Raman", "gruneisen_parameter": 2.8, "slope_cm-1_per_GPa": 4.8, "kinetic_energy_and_motion": "F 99%; turns BeF₄ groups"}, {"frequency_cm-1": 103, "symmetry": "B3g", "allowed_in": "Raman", "gruneisen_parameter": 2.5, "slope_cm-1_per_GPa": 4.3, "kinetic_energy_and_motion": "F 75%, Ba 25%; turns BeF₄ groups"}, {"frequency_cm-1": 116, "symmetry": "B1u", "allowed_in": "infrared", "gruneisen_parameter": 2.1, "slope_cm-1_per_GPa": 4.0, "kinetic_energy_and_motion": "Ba 97%"}, {"frequency_cm-1": 117, "symmetry": "B2g", "allowed_in": "Raman", "gruneisen_parameter": 1.4, "slope_cm-1_per_GPa": 2.8, "kinetic_energy_and_motion": "F 90%; turns BeF₄ groups"}, {"frequency_cm-1": 118, "symmetry": "B3u", "allowed_in": "infrared", "gruneisen_parameter": 1.3, "slope_cm-1_per_GPa": 2.6, "kinetic_energy_and_motion": "Ba 59%, F 36%"}, {"frequency_cm-1": 126, "symmetry": "B1u", "allowed_in": "infrared", "gruneisen_parameter": 1.4, "slope_cm-1_per_GPa": 3.0, "kinetic_energy_and_motion": "F 82%"}, {"frequency_cm-1": 134, "symmetry": "Au", "allowed_in": "neither Raman nor infrared", "gruneisen_parameter": 2.7, "slope_cm-1_per_GPa": 5.9, "kinetic_energy_and_motion": "F 96%; turns BeF₄ groups"}, {"frequency_cm-1": 137, "symmetry": "B2u", "allowed_in": "infrared", "gruneisen_parameter": 2.9, "slope_cm-1_per_GPa": 6.7, "kinetic_energy_and_motion": "F 79%, Ba 19%"}, {"frequency_cm-1": 139, "symmetry": "B3g", "allowed_in": "Raman", "gruneisen_parameter": 2.8, "slope_cm-1_per_GPa": 6.4, "kinetic_energy_and_motion": "F 95%; turns BeF₄ groups"}, {"frequency_cm-1": 139, "symmetry": "B1g", "allowed_in": "Raman", "gruneisen_parameter": 2.7, "slope_cm-1_per_GPa": 6.3, "kinetic_energy_and_motion": "F 83%; shifts BeF₄ groups"}, {"frequency_cm-1": 145, "symmetry": "B3g", "allowed_in": "Raman", "gruneisen_parameter": 2.0, "slope_cm-1_per_GPa": 4.7, "kinetic_energy_and_motion": "F 93%; shifts BeF₄ groups"}, {"frequency_cm-1": 147, "symmetry": "B2g", "allowed_in": "Raman", "gruneisen_parameter": 1.6, "slope_cm-1_per_GPa": 3.8, "kinetic_energy_and_motion": "Ba 94%"}, {"frequency_cm-1": 147, "symmetry": "B3u", "allowed_in": "infrared", "gruneisen_parameter": 2.6, "slope_cm-1_per_GPa": 6.4, "kinetic_energy_and_motion": "F 71%, Ba 23%; shifts BeF₄ groups"}, {"frequency_cm-1": 157, "symmetry": "Au", "allowed_in": "neither Raman nor infrared", "gruneisen_parameter": 2.2, "slope_cm-1_per_GPa": 5.9, "kinetic_energy_and_motion": "F 91%; turns BeF₄ groups"}, {"frequency_cm-1": 158, "symmetry": "B1u", "allowed_in": "infrared", "gruneisen_parameter": 2.4, "slope_cm-1_per_GPa": 6.4, "kinetic_energy_and_motion": "F 70%, Ba 25%"}, {"frequency_cm-1": 158, "symmetry": "Ag", "allowed_in": "Raman", "gruneisen_parameter": 2.3, "slope_cm-1_per_GPa": 6.1, "kinetic_energy_and_motion": "F 88%; shifts BeF₄ groups"}, {"frequency_cm-1": 161, "symmetry": "B2g", "allowed_in": "Raman", "gruneisen_parameter": 2.5, "slope_cm-1_per_GPa": 6.8, "kinetic_energy_and_motion": "F 68%, Ba 26%; shifts BeF₄ groups"}, {"frequency_cm-1": 161, "symmetry": "B1g", "allowed_in": "Raman", "gruneisen_parameter": 1.8, "slope_cm-1_per_GPa": 4.8, "kinetic_energy_and_motion": "F 96%; turns BeF₄ groups"}, {"frequency_cm-1": 178, "symmetry": "B3u", "allowed_in": "infrared", "gruneisen_parameter": 2.62, "slope_cm-1_per_GPa": 7.8, "kinetic_energy_and_motion": "F 68%, Ba 29%"}, {"frequency_cm-1": 180, "symmetry": "B2u", "allowed_in": "infrared", "gruneisen_parameter": 2.01, "slope_cm-1_per_GPa": 6.0, "kinetic_energy_and_motion": "F 99%; turns BeF₄ groups"}, {"frequency_cm-1": 193, "symmetry": "Ag", "allowed_in": "Raman", "gruneisen_parameter": 2.65, "slope_cm-1_per_GPa": 8.5, "kinetic_energy_and_motion": "F 82%; shifts BeF₄ groups"}, {"frequency_cm-1": 194, "symmetry": "B2g", "allowed_in": "Raman", "gruneisen_parameter": 2.11, "slope_cm-1_per_GPa": 6.8, "kinetic_energy_and_motion": "F 92%; shifts BeF₄ groups"}, {"frequency_cm-1": 210, "symmetry": "B1u", "allowed_in": "infrared", "gruneisen_parameter": 1.53, "slope_cm-1_per_GPa": 5.3, "kinetic_energy_and_motion": "F 91%; shifts BeF₄ groups"}, {"frequency_cm-1": 256, "symmetry": "B1u", "allowed_in": "infrared", "gruneisen_parameter": 0.66, "slope_cm-1_per_GPa": 2.8, "kinetic_energy_and_motion": "F 96%; bends BeF₄ groups"}, {"frequency_cm-1": 263, "symmetry": "B2g", "allowed_in": "Raman", "gruneisen_parameter": 0.81, "slope_cm-1_per_GPa": 3.5, "kinetic_energy_and_motion": "F 97%; bends BeF₄ groups"}, {"frequency_cm-1": 263, "symmetry": "Ag", "allowed_in": "Raman", "gruneisen_parameter": 0.86, "slope_cm-1_per_GPa": 3.8, "kinetic_energy_and_motion": "F 100%; bends BeF₄ groups"}, {"frequency_cm-1": 281, "symmetry": "B3g", "allowed_in": "Raman", "gruneisen_parameter": 1.0, "slope_cm-1_per_GPa": 4.6, "kinetic_energy_and_motion": "F 100%; bends BeF₄ groups"}, {"frequency_cm-1": 283, "symmetry": "B1g", "allowed_in": "Raman", "gruneisen_parameter": 1.09, "slope_cm-1_per_GPa": 5.1, "kinetic_energy_and_motion": "F 100%; bends BeF₄ groups"}, {"frequency_cm-1": 286, "symmetry": "B2u", "allowed_in": "infrared", "gruneisen_parameter": 0.91, "slope_cm-1_per_GPa": 4.3, "kinetic_energy_and_motion": "F 100%; bends BeF₄ groups"}, {"frequency_cm-1": 290, "symmetry": "B3u", "allowed_in": "infrared", "gruneisen_parameter": 0.65, "slope_cm-1_per_GPa": 3.1, "kinetic_energy_and_motion": "F 99%; bends BeF₄ groups"}, {"frequency_cm-1": 294, "symmetry": "Au", "allowed_in": "neither Raman nor infrared", "gruneisen_parameter": 0.83, "slope_cm-1_per_GPa": 4.1, "kinetic_energy_and_motion": "F 100%; bends BeF₄ groups"}, {"frequency_cm-1": 363, "symmetry": "Au", "allowed_in": "neither Raman nor infrared", "gruneisen_parameter": 0.28, "slope_cm-1_per_GPa": 1.7, "kinetic_energy_and_motion": "F 92%; bends BeF₄ groups"}, {"frequency_cm-1": 366, "symmetry": "B2u", "allowed_in": "infrared", "gruneisen_parameter": 0.3, "slope_cm-1_per_GPa": 1.8, "kinetic_energy_and_motion": "F 92%; bends BeF₄ groups"}, {"frequency_cm-1": 375, "symmetry": "B1u", "allowed_in": "infrared", "gruneisen_parameter": 0.66, "slope_cm-1_per_GPa": 4.1, "kinetic_energy_and_motion": "F 92%; bends BeF₄ groups"}, {"frequency_cm-1": 386, "symmetry": "B1g", "allowed_in": "Raman", "gruneisen_parameter": 0.38, "slope_cm-1_per_GPa": 2.4, "kinetic_energy_and_motion": "F 94%; bends BeF₄ groups"}, {"frequency_cm-1": 388, "symmetry": "B3g", "allowed_in": "Raman", "gruneisen_parameter": 0.39, "slope_cm-1_per_GPa": 2.5, "kinetic_energy_and_motion": "F 94%; bends BeF₄ groups"}, {"frequency_cm-1": 391, "symmetry": "Ag", "allowed_in": "Raman", "gruneisen_parameter": 0.59, "slope_cm-1_per_GPa": 3.8, "kinetic_energy_and_motion": "F 94%; bends BeF₄ groups"}, {"frequency_cm-1": 392, "symmetry": "B2g", "allowed_in": "Raman", "gruneisen_parameter": 0.65, "slope_cm-1_per_GPa": 4.2, "kinetic_energy_and_motion": "F 93%; bends BeF₄ groups"}, {"frequency_cm-1": 393, "symmetry": "B3u", "allowed_in": "infrared", "gruneisen_parameter": 0.63, "slope_cm-1_per_GPa": 4.1, "kinetic_energy_and_motion": "F 90%; bends BeF₄ groups"}, {"frequency_cm-1": 406, "symmetry": "B1u", "allowed_in": "infrared", "gruneisen_parameter": 0.61, "slope_cm-1_per_GPa": 4.1, "kinetic_energy_and_motion": "F 96%; bends BeF₄ groups"}, {"frequency_cm-1": 406, "symmetry": "Ag", "allowed_in": "Raman", "gruneisen_parameter": 0.56, "slope_cm-1_per_GPa": 3.8, "kinetic_energy_and_motion": "F 92%; bends BeF₄ groups"}, {"frequency_cm-1": 407, "symmetry": "B3u", "allowed_in": "infrared", "gruneisen_parameter": 0.57, "slope_cm-1_per_GPa": 3.9, "kinetic_energy_and_motion": "F 91%; bends BeF₄ groups"}, {"frequency_cm-1": 428, "symmetry": "B2g", "allowed_in": "Raman", "gruneisen_parameter": 0.62, "slope_cm-1_per_GPa": 4.4, "kinetic_energy_and_motion": "F 95%; bends BeF₄ groups"}, {"frequency_cm-1": 567, "symmetry": "B3u", "allowed_in": "infrared", "gruneisen_parameter": 0.57, "slope_cm-1_per_GPa": 5.3, "kinetic_energy_and_motion": "F 100%; stretches Be–F symmetrically"}, {"frequency_cm-1": 572, "symmetry": "B1u", "allowed_in": "infrared", "gruneisen_parameter": 0.61, "slope_cm-1_per_GPa": 5.8, "kinetic_energy_and_motion": "F 100%; stretches Be–F symmetrically"}, {"frequency_cm-1": 573, "symmetry": "B2g", "allowed_in": "Raman", "gruneisen_parameter": 0.57, "slope_cm-1_per_GPa": 5.4, "kinetic_energy_and_motion": "F 100%; stretches Be–F symmetrically"}, {"frequency_cm-1": 574, "symmetry": "Ag", "allowed_in": "Raman", "gruneisen_parameter": 0.58, "slope_cm-1_per_GPa": 5.5, "kinetic_energy_and_motion": "F 100%; stretches Be–F symmetrically"}, {"frequency_cm-1": 778, "symmetry": "B2u", "allowed_in": "infrared", "gruneisen_parameter": 0.63, "slope_cm-1_per_GPa": 8.2, "kinetic_energy_and_motion": "Be 84%, F 16%; stretches Be–F antisymmetrically"}, {"frequency_cm-1": 778, "symmetry": "Au", "allowed_in": "neither Raman nor infrared", "gruneisen_parameter": 0.63, "slope_cm-1_per_GPa": 8.2, "kinetic_energy_and_motion": "Be 84%, F 16%; stretches Be–F antisymmetrically"}, {"frequency_cm-1": 795, "symmetry": "B1g", "allowed_in": "Raman", "gruneisen_parameter": 0.6, "slope_cm-1_per_GPa": 8.0, "kinetic_energy_and_motion": "Be 84%, F 16%; stretches Be–F antisymmetrically"}, {"frequency_cm-1": 796, "symmetry": "B3g", "allowed_in": "Raman", "gruneisen_parameter": 0.61, "slope_cm-1_per_GPa": 8.1, "kinetic_energy_and_motion": "Be 84%, F 16%; stretches Be–F antisymmetrically"}, {"frequency_cm-1": 802, "symmetry": "B1u", "allowed_in": "infrared", "gruneisen_parameter": 0.47, "slope_cm-1_per_GPa": 6.3, "kinetic_energy_and_motion": "Be 82%, F 18%; stretches Be–F antisymmetrically"}, {"frequency_cm-1": 805, "symmetry": "B3u", "allowed_in": "infrared", "gruneisen_parameter": 0.49, "slope_cm-1_per_GPa": 6.6, "kinetic_energy_and_motion": "Be 80%, F 20%; stretches Be–F antisymmetrically"}, {"frequency_cm-1": 821, "symmetry": "Ag", "allowed_in": "Raman", "gruneisen_parameter": 0.5, "slope_cm-1_per_GPa": 6.9, "kinetic_energy_and_motion": "Be 82%, F 18%; stretches Be–F antisymmetrically"}, {"frequency_cm-1": 848, "symmetry": "Ag", "allowed_in": "Raman", "gruneisen_parameter": 0.42, "slope_cm-1_per_GPa": 5.9, "kinetic_energy_and_motion": "Be 82%, F 18%; stretches Be–F antisymmetrically"}, {"frequency_cm-1": 854, "symmetry": "B2g", "allowed_in": "Raman", "gruneisen_parameter": 0.48, "slope_cm-1_per_GPa": 6.8, "kinetic_energy_and_motion": "Be 81%, F 19%; stretches Be–F antisymmetrically"}, {"frequency_cm-1": 869, "symmetry": "B3u", "allowed_in": "infrared", "gruneisen_parameter": 0.4, "slope_cm-1_per_GPa": 5.7, "kinetic_energy_and_motion": "Be 82%, F 17%; stretches Be–F antisymmetrically"}, {"frequency_cm-1": 873, "symmetry": "B2g", "allowed_in": "Raman", "gruneisen_parameter": 0.41, "slope_cm-1_per_GPa": 5.9, "kinetic_energy_and_motion": "Be 83%, F 17%; stretches Be–F antisymmetrically"}, {"frequency_cm-1": 941, "symmetry": "B1u", "allowed_in": "infrared", "gruneisen_parameter": 0.39, "slope_cm-1_per_GPa": 6.1, "kinetic_energy_and_motion": "Be 81%, F 19%; stretches Be–F antisymmetrically"}], "bulk_modulus_GPa": 60, "percent_change_of_axes_for_1_percent_of_volume": {"a": 0.23, "b": 0.48, "c": 0.29}}, "structure": {"cell": {"a": 8.874, "b": 5.261, "c": 7.042}, "sites": [["Ba", "4c", 0.1874, 0.25, 0.1544], ["Be", "4c", 0.0539, 0.25, 0.6937], ["F", "4c", 0.1738, 0.25, 0.5361], ["F", "4c", 0.389, 0.25, 0.8715], ["F", "8d", 0.08, 0.0121, 0.8211]], "relaxed_in": "r²SCAN", "starting_structure": "a measured one from the Crystallography Open Database"}, "ground_state": {"method": "r²SCAN", "program": "dft", "energy_above_hull_meV_per_atom": 0, "magnetic_order": "none"}, "notes_on_the_results": {"notes": ["The line at 21 cm⁻¹ would turn imaginary within the range of volume, so its slope holds only close to the relaxed crystal.", "In its harmonic spectrum, by frozen waves, a mode at Γ or on the zone's boundary is too soft, beside the calculation's noise, to be sure of its frequency or that it's real."]}, "run_times": {"this_property": ["r²SCAN relaxation in a fixed cell, 8 runs (24 atoms, 120 k-points): from 14 s (2 steps) to 25 s (4 steps) on 16 vCPUs (AMD EPYC), summing to 2.8 min.", "r²SCAN DFPT Γ-point phonons with their ground state, 3 runs (24 atoms, 36 k-points): 29 to 62 s each on 16 vCPUs (Intel Xeon), summing to 2.3 min.", "Together these used 82 vCPU-minutes."]}}